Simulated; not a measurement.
{"formula": "C13H10BrN3", "space_group": "P2_1", "property": "Bader charges", "method": {"name": "r²SCAN+rVV10, with Bader's analysis of the density", "program": "our DFT code", "known_error": "In our tests on over 100 crystals, our DFT code's and VASP's mean charges of an element differed by 0.01 e in the median, and by about 0.3 e at most, in perchlorates, where our DFT code's match a calculation with all the electrons."}, "notes": ["Sites are numbered by element in the order of the structure's list, and are given only where an element's atoms differ by 0.05 e or more.", "A Bader charge is not an oxidation state: in a salt it's usually smaller, and in an alloy it also counts how the atoms share the space.", "Our own script averages the atoms' charges, and gives any maximum of the density on a bond between two like atoms of a non-metal or metalloid to those atoms.", "The remaining notes are on the crystal's structure and ground state.", "In a crystal of molecules, the gap in r²SCAN+rVV10 was typically 35 to 45% narrower than by G₀W₀ in our tests."], "structure": {"cell": {"a": 3.737, "b": 10.673, "c": 13.642, "beta": 96.97}, "sites": [["C", "2a", 0.0438, 0, 0.1402], ["C", "2a", 0.1011, 0.8807, 0.7175], ["C", "2a", 0.1257, 0.9721, 0.7905], ["C", "2a", 0.1326, 0.3965, 0.9045], ["C", "2a", 0.1545, 0.9637, 0.2376], ["C", "2a", 0.1918, 0.9117, 0.6248], ["C", "2a", 0.2328, 0.0939, 0.77], ["C", "2a", 0.2574, 0.1881, 0.8486], ["C", "2a", 0.3071, 0.0313, 0.6037], ["C", "2a", 0.3234, 0.1228, 0.6761], ["C", "2a", 0.3555, 0.039, 0.3177], ["C", "2a", 0.4132, 0.1659, 0.944], ["C", "2a", 0.4233, 0.2618, 0.0147], ["H", "2a", 0.0052, 0.7875, 0.732], ["H", "2a", 0.0487, 0.9499, 0.8627], ["H", "2a", 0.0925, 0.0875, 0.1048], ["H", "2a", 0.1708, 0.0835, 0.3636], ["H", "2a", 0.3827, 0.0531, 0.5315], ["H", "2a", 0.4153, 0.216, 0.6607], ["H", "2a", 0.54, 0.9796, 0.3654], ["H", "2a", 0.49, 0.6131, 0.7128], ["H", "2a", 0.4489, 0.7449, 0.9105], ["H", "2a", 0.4714, 0.5744, 0.0378], ["N", "2a", 0.0556, 0.8458, 0.2562], ["N", "2a", 0.1204, 0.3052, 0.8299], ["N", "2a", 0.2857, 0.3746, 0.9969], ["Br", "2a", 0.1471, 0.7908, 0.5221]], "relaxed_in": "r²SCAN+rVV10", "starting_structure": "a measured one from the Crystallography Open Database"}, "values": {"mean_charges_e": {"C": 0.18, "H": 0.07, "N": -0.97, "Br": -0.07}, "charges_of_unlike_sites_e": {"C1": -0.02, "C2": 0.01, "C3": -0.02, "C4": 0.9, "C5": 0.51, "C6": -0.12, "C7": 0.01, "C8": 0.44, "C9": 0.02, "C10": -0.01, "C11": -0.01, "C12": -0.02, "C13": 0.59, "H1": 0.06, "H2": 0.1, "H3": 0.07, "H4": 0.04, "H5": 0.07, "H6": 0.11, "H7": 0.05, "H8": 0.02, "H9": 0.05, "H10": 0.13, "N1": -0.69, "N2": -0.92, "N3": -1.3}, "mean_basin_volumes_Å3": {"C": 10.0, "H": 6.6, "N": 13.1, "Br": 34.5}}, "ground_state": {"method": "r²SCAN+rVV10", "program": "our DFT code", "energy_above_hull_meV_per_atom": 281, "magnetic_order": "none"}, "notes_on_the_results": {"notes": ["The remaining notes are on the crystal's structure and ground state.", "Its volume ends 7% smaller than in the measured structure from which it began. The calculation leaves out thermal and zero-point expansion."]}, "run_times": {"this_property": ["Our DFT code, r²SCAN+rVV10 single point with Bader charges (54 atoms, 90 k-points): 40 s on 16 vCPUs (AMD EPYC)."]}}